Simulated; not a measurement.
{"title": "Diffusion of Ru through Ti, as an interstitial", "series": ["Guests in Ti, between the sites", "Ru in elemental metals, between the sites"], "method": "Plane-wave PAW DFT in our DFT code, in a neutral periodic cell of the ideal crystal, of fixed size, at 0 K, with no zero-point energy or spin–orbit coupling. The learned potential PET-OMat-S 1.0 proposed starting structures, and gives none of the values. r²SCAN relaxed them with quicker settings: a 2×2×2 k-mesh, a smearing of 0.2 eV, coarser grids, larger cores for a host's late metals, and plane waves that fade out around 390 eV. r²SCAN's energies are single points at those structures, on a 6×6×5 mesh (interpolated from a coarser one) with that cutoff at 450 eV and a search for lower electronic and magnetic states, and are extrapolated from a smearing of 0.1 eV to none. PBEsol, RPBE and optB86b-vdW gave single points on the coarse mesh, with spin only where r²SCAN has moments and with those structures stretched to each one's own lattice, and take r²SCAN's correction for the mesh. As a second code, VASP repeated r²SCAN's single points on the coarse mesh, at 600 eV and with its own PAW datasets, and takes the same correction. It's left out where its run seems to have lost the guest's moment, or didn't converge.", "search": "The potential found 8 forms and tried 49 paths between them. r²SCAN then made 18 relaxations, screened the saddles that could matter by single points, and made 16 climbing-image elastic bands, from bent starts. No saddle's vibrations were calculated. The search lets the guest push out a host atom that stays near, but adds no other defect to the ideal crystal. This is diffusion through the perfect lattice, while in a real film grain boundaries are often much faster.", "definitions": "The migration barrier is the highest saddle of the lowest path found on which the guest can travel without end, over the defect's lowest form. The highest saddle over the guest's own element is the solution energy plus the barrier. The guest comes from hexagonal close-packed Ru. A relaxation volume is by how much the defect would swell the crystal at a fixed shape (which the bulk modulus also assumes), and directions are on the conventional cell's three axes.", "known_errors": "Against measurements, the main method's activation energies, by the lower of both routes, were 24% off on average (0.28 eV, and at worst 56% too low, for Ni in Zr) for 5 fast diffusers in Ti and Zr. Differences between guests in one host were off by 0.26 eV, which is 26% of their mean size, and 6 of the 6 over 0.3 eV had the right sign. That misses our mark for the values. The barrier wasn't checked apart from the other terms. In tests, a final mesh 1.6 times as dense moved 9 barriers by 0.01 eV on average (0.4% of their size, and 0.03 eV at most), and 21 vacancies' formation energies by 0.03 eV on average (1.4% of their size, and 0.13 eV at most). Cells of twice the size moved 14 barriers by 0.09 eV on average (3.0% of their size, and 0.39 eV at most), and 12 vacancies' formation energies by 0.07 eV on average (2.3% of their size, and 0.29 eV at most). VASP in our DFT code's place moved 7 barriers by 0.01 eV on average (0.3% of their size, and 0.02 eV at most), and 4 vacancies' formation energies by 0.01 eV on average (0.3% of their size, and 0.02 eV at most). The search can miss a lower path or form. Of 53 routes that a test searched again, twice as hard and with other potentials, 4 ended with a saddle or a resting form over 0.1 eV lower, and 2 with one that much higher, by up to 23% of the barrier. ", "host": {"name": "Ti", "structure": "hexagonal close-packed", "space_group": "P6_3/mmc (194)", "r²SCAN lattice constants, Å": [2.936, 2.936, 4.639], "r²SCAN bulk modulus, GPa": 117, "supercell": "96 sites, at least 11.74 Å from their images"}, "values": {"migration barrier, eV": {"r²SCAN": 0.35, "PBEsol": 0.29, "RPBE": 0.28, "optB86b-vdW": 0.26, "r²SCAN in VASP": 0.35}, "solution energy, eV": {"r²SCAN": 0.74, "PBEsol": 0.9, "RPBE": 0.99, "optB86b-vdW": 0.89, "r²SCAN in VASP": 0.72}, "highest saddle over the guest's own element, eV": {"r²SCAN": 1.1, "PBEsol": 1.19, "RPBE": 1.27, "optB86b-vdW": 1.15, "r²SCAN in VASP": 1.07}, "highest saddle over the guest on a host's site, eV": {"r²SCAN": 1.57, "PBEsol": 1.57, "RPBE": 1.66, "optB86b-vdW": 1.58, "r²SCAN in VASP": 1.56}, "directions": "That barrier is for travel along [0 0 1] or any equivalent.", "migration barrier in all three dimensions, eV": {"r²SCAN": 0.39, "PBEsol": 0.37, "RPBE": 0.28, "optB86b-vdW": 0.35, "r²SCAN in VASP": 0.39}, "agreement": "r²SCAN, PBEsol, RPBE and optB86b-vdW put the migration barrier from 0.26 to 0.35 eV, a spread of 26% of r²SCAN's value."}, "rates": {"about": "Each is log₁₀ of a rate in s⁻¹, as ν exp(−E/kT) with that functional's energy. ν is 2.5 THz, the frequency in a sine-shaped well of the limiting hop's r²SCAN height, length and mass. That leaves out the entropy and the number of equivalent hops, which can add two or more decades, and an error of 0.1 eV is 0.75 decades at 400 °C. Where the barrier is under a few kT, this law doesn't hold.", "one interstitial's passages over the highest saddle": {"100 °C": {"r²SCAN": 7.6, "PBEsol": 8.5, "RPBE": 8.7, "optB86b-vdW": 8.9}, "400 °C": {"r²SCAN": 9.7, "PBEsol": 10.3, "RPBE": 10.3, "optB86b-vdW": 10.4}, "800 °C": {"r²SCAN": 10.7, "PBEsol": 11.1, "RPBE": 11.1, "optB86b-vdW": 11.2}}}, "the lowest form, in r²SCAN": {"form": "The guest lies off the sites, 0.91 Å from the nearest. Empty or shared site: Ti (0.9 Å from the guest). An atom of Ti (2.3 Å from the guest) lies off the sites, 2.12 Å from an atom of Ti.", "guest's nearest atoms' distances, Å": {"Ti": [2.31, 2.31, 2.45, 2.7, 2.7, 2.85, 2.86, 2.86]}, "guest's moment, μB": 0.0, "relaxation volume, Å³": 15.2, "atoms around the guest (x y z from it, Å)": "Ti -0.86 -2.14 0.00; Ti 0.86 2.14 0.00; Ti 2.39 -0.52 0.00; Ti -0.73 1.11 2.35; Ti -0.73 1.11 -2.35; Ti -2.13 1.88 0.00; Ti 0.78 -1.45 2.34; Ti 0.78 -1.45 -2.34; Ti 2.23 1.12 -2.30; Ti 2.23 1.12 2.30; Ti 1.14 -3.25 0.00; Ti -2.16 -1.38 2.37; Ti -2.16 -1.38 -2.37"}, "the highest saddle, in r²SCAN": {"on a hop in which": "the guest moves 1.38 Å and an atom of Ti moves 1.11 Å", "guest's nearest atoms' distances, Å": {"Ti": [2.34, 2.36, 2.39, 2.5, 2.73, 2.77, 2.88, 3.03]}, "guest's moment, μB": 0.0, "relaxation volume, Å³": 15.3, "atoms around the guest (x y z from it, Å)": "Ti -2.10 0.90 -0.49; Ti 2.31 0.25 -0.42; Ti 0.76 -0.67 2.17; Ti 0.62 -2.39 -0.37; Ti 0.55 -0.58 -2.61; Ti 0.63 2.66 -0.44; Ti -0.84 1.91 1.98; Ti -2.24 -0.64 1.94; Ti -2.24 -2.29 -0.45; Ti 2.09 1.87 1.90"}, "path": {"about": "Energies here are r²SCAN's with the quicker settings, over form A, which is the lowest with the final ones. These hops can be repeated without end, and each round advances the guest by 2.32 Å along [0 0 1] on average.", "forms": {"A": {"energy, eV": 0.0, "form": "The guest lies off the sites, 0.91 Å from the nearest. Empty or shared site: Ti (0.9 Å from the guest). An atom of Ti (2.3 Å from the guest) lies off the sites, 2.12 Å from an atom of Ti."}, "B": {"energy, eV": 0.18, "form": "The guest lies off the sites, 1.43 Å from the nearest. Empty or shared sites: Ti (1.4 Å from the guest), Ti (1.4 Å from the guest). An atom of Ti lies off the sites, 2.23 Å from the guest. An atom of Ti lies off the sites, 2.23 Å from the guest."}}, "hops": [{"from": "A", "to": "B", "in which": "the guest moves 1.38 Å and an atom of Ti moves 1.11 Å", "top, eV": 0.33}, {"from": "B", "to": "A", "in which": "the guest moves 1.38 Å and an atom of Ti moves 1.11 Å", "top, eV": 0.33}]}, "run_times": ["r²SCAN relaxation of the perfect supercell, in our DFT code (96 atoms): 96 s on 16 vCPUs (AMD EPYC).", "r²SCAN single points at the full cutoff, on the fine mesh with a search for lower electronic states, and on the coarse mesh, in our DFT code, 4 runs (96 to 97 atoms): 703 to 2,965 s each on 16 vCPUs (AMD EPYC).", "single points in PBEsol, RPBE, optB86b-vdW, in our DFT code, 2 runs (96 to 97 atoms): 159 to 1,692 s each on 8 vCPUs (AMD EPYC, Intel Xeon).", "relaxations of a reference crystal or molecule in each functional, in our DFT code, 4 runs (2 atoms): 6 to 13 s each on 8 vCPUs (AMD EPYC).", "a search for forms and paths with the learned potential PET-OMat-S 1.0, which only proposes structures (97 atoms): 461 s on 8 vCPUs (AMD EPYC).", "a stretch of the search for the lowest path, which is many r²SCAN relaxations and elastic bands, in our DFT code, 6 runs (97 atoms): 905 to 3,182 s each on 16 vCPUs (AMD EPYC, Intel Xeon)."]}